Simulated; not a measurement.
{"formula": "FeNi4Pt3", "space_group": "Immm", "property": "magnetic moments under pressure", "method": {"name": "r²SCAN, from cells of slightly less and more volume with the shape and atoms relaxed, at 0 K", "program": "dft", "known_error": "In our tests of r²SCAN on three strongly magnetic metals, the net moment's fall with pressure was within 12% of the measured one in two of them, but three times too small in YFe₂, and in 29 crystals whose d ln m/d ln V was 1 or more, another meta-GGA found no magnetic order in half, and typically differed by a factor of two in the rest."}, "notes": ["The values leave out spin–orbit coupling.", "The remaining notes are on the crystal's structure and ground state.", "r²SCAN puts the magnetic metals Cr, Fe and Co too low in energy beside many of their compounds, so one that has been made can seem unstable, most of all where that element is among its competing phases.", "r²SCAN can give a metal moments that are too large, or that the real one lacks, and can choose the wrong order."], "values": {"log_moment_slope_with_log_volume": 0.48, "hydrostatic_bulk_modulus_GPa": 227}, "structure": {"cell": {"a": 3.629, "b": 3.774, "c": 14.84}, "sites": [["Fe", "2a", 0, 0, 0], ["Ni", "4i", 0, 0, 0.2527], ["Ni", "4j", 0.5, 0, 0.3704], ["Pt", "2c", 0.5, 0.5, 0], ["Pt", "4j", 0.5, 0, 0.1309]], "relaxed_in": "r²SCAN", "starting_structure": "a calculated one from the Alexandria database"}, "ground_state": {"method": "r²SCAN", "program": "dft", "energy_above_hull_meV_per_atom": 17, "magnetic_order": "ferromagnetic"}, "notes_on_the_results": {"notes": ["With 2% less and more volume (steps of 0.02 in ln V), and the shape and atoms relaxed, in the same magnetic order, the pressure changes by +4.76 and −4.31 GPa, which is a bulk modulus of 227 GPa. Each 1% of volume changes a by 0.38%, b by 0.31% and c by 0.32%.", "The integral of the spin density's size, which is 1.10 μB per atom, changes by −0.98% when squeezed and by +0.96% when stretched, so d ln m/d ln V is 0.48. The net moment changes by −0.057 and +0.055 μB per formula unit."]}, "run_times": {"this_property": ["r²SCAN relaxation in a fixed cell, 6 runs (8 atoms, 1,125 k-points, spin-polarised): from 27 s (2 steps) to 40 s (3 steps) on 16 vCPUs (AMD EPYC), summing to 3.5 min."]}}